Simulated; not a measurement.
{"formula": "KEuGeS4", "space_group": "P2_1", "property": "a lanthanide's 4f levels, the gap with them, and whether a valence holds", "method": {"name": "r²SCAN+U on the 4f shell, starting from the crystal as relaxed in r²SCAN+rVV10", "program": "our DFT code", "settings": {"U": 5, "valence": 3}, "run_in": "r²SCAN+U, with Eu³⁺ and U = 5 eV", "in_general": "The crystal is recalculated, unmoved, with U on the 4f electrons, their spins usually parallel, without spin–orbit coupling or multiplets. Gaps are mostly too narrow: at U = 5 eV, EuO gets 0.3 eV in its measured cell, against 0.9 measured (Steeneken, arXiv:1203.6771), and less if relaxed without U. Trivalent ions' 4f levels lie too low against anions' states (empty ones by 1.5–2.5 eV in four oxides), widening Ce³⁺'s gaps. Our DFT code or VASP gives the states and their weights on the 4f shell, and our own scripts steer the shell to its valence and read the levels from those weights.", "caveats": ["The ground state's runs didn't search the filling of the open d or f shell, so a state of lower energy, perhaps with a gap, may have been missed."]}, "structure": {"cell": {"a": 6.617, "b": 6.665, "c": 8.522, "beta": 107.71}, "sites": [["K", "2a", 0.2359, 0, 0.4363], ["Eu", "2a", 0.2657, 0.9743, 0.9426], ["Ge", "2a", 0.2807, 0.5188, 0.1831], ["S", "2a", 0.0742, 0.5726, 0.9283], ["S", "2a", 0.0844, 0.5243, 0.3478], ["S", "2a", 0.4739, 0.2568, 0.7704], ["S", "2a", 0.4786, 0.246, 0.212]], "relaxed_in": "r²SCAN+rVV10", "starting_structure": "a measured one from the Crystallography Open Database"}, "values": {"band_gap_with_the_4f_electrons_by_r²SCAN+U_in_eV": null, "position_of_the_highest_filled_4f_level_by_r²SCAN+U_in_eV": null, "position_of_the_lowest_empty_4f_level_by_r²SCAN+U_in_eV": null, "whether_the_4f_shell_keeps_its_valence_in_r²SCAN+U": false}, "notes_on_the_results": {"notes": ["4f levels: our DFT code calculated the crystal again in r²SCAN+U, with U − J = 5 eV on Eu's 4f electrons, which are in the valence, without spin–orbit coupling and without moving an atom. It started Eu as Eu³⁺, 4f⁶, with all 4f spins parallel.", "The shell doesn't keep that count: an empty level comes to the Fermi level, and is left partly filled. It ends with 6.32 electrons an atom, and no levels or gap are given for this valence. That need not happen in the real crystal, since this method binds 4f electrons too strongly, and does the same in Sm metal, which is trivalent.", "Warning: what follows is for the state that it ended in, and doesn't count as a result. The highest filled 4f level is centred 4.3 eV below the Fermi level, and the lowest empty one 0.2 eV above the Fermi level. Band gap with the 4f electrons: none."]}, "run_times": {"this_calculation": ["Our DFT code, r²SCAN+U ground state, after a search of 4f occupations in PBEsol+U (14 atoms, 54 k-points, spin-polarised): 3.9 min on 16 vCPUs (AMD EPYC)."]}}